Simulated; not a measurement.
{"formula": "Zn2TiO4", "space_group": "P4_322", "property": "point defect", "of": {"defect": "interstitial H"}, "method": {"name": "r²SCAN supercell at one k-point, searched from several starting structures in PBEsol, corrected for its size, and set against HSE06's band edges", "program": "VASP 6.6.1, with our DFT code for the band edges and the permittivity, and pydefect 0.10.1 for the correction", "known_error": "This sort of defect wasn't checked systematically, but donors' levels deeper than 0.1 eV were 0.4 eV from measured ones on average, and anion vacancies' 0.6 eV; formation energies were 0.5 eV off for Schottky and Frenkel pairs, nearly all in halides, and a like calculation of neutral oxygen vacancies was 0.8 eV off."}, "notes": ["Charges from +1 to −1 were calculated, in a supercell of 112 atoms whose images lie 11.9 Å apart. There, at one mean-value k-point, away from Γ, VASP relaxed 13 defect structures with PBEsol, and then, with r²SCAN, the best at each charge that the defect held. A relaxation stops, often at its first step in the second functional, once it is predicted to gain under 4 meV more in the first or 8 meV in the second, and that gain is counted. One that runs out of steps may have up to 50 meV left. The size correction (after Kumagai and Oba) uses a static permittivity of 20 to 27 by axis.", "The remaining notes are on the crystal's structure and ground state.", "The gap in r²SCAN is typically 20 to 30% too narrow, by our tests."], "caution": "Some of these results are doubtful; see the notes after them.", "structure": {"cell": {"a": 5.999, "c": 8.38}, "sites": [["Zn", "4a", 0, 0.2432, 0], ["Zn", "4c", 0.2534, 0.2534, 0.625], ["Ti", "4b", 0.5, 0.2376, 0], ["O", "8d", 0.0244, 0.2646, 0.2503], ["O", "8d", 0.265, 0.4844, 0.0168]], "relaxed_in": "r²SCAN", "starting_structure": "a measured one from the Crystallography Open Database"}, "values": {"host_band_gap_eV": 4.16, "stable_charges": [1, 0, -1], "transition_levels": [{"charges": "+1/0", "above_valence_band_eV": 3.57, "below_conduction_band_eV": 0.59, "kind": "electron localised at the defect"}, {"charges": "0/-1", "above_valence_band_eV": null, "below_conduction_band_eV": null}], "formation_energy_with_fermi_level_at_valence_band_top_eV": {"+1": -1.62, "0": 1.96, "-1": 6.08}, "formation_energy_with_fermi_level_in_mid_gap_eV": 0.46, "growth_for_these_energies": {"favours_the_defect": "most", "chemical_potentials_from_elements_at_0_K_eV": {"H": -0.71}, "in_equilibrium_with": ["H₂ gas at 1000 K and 1 bar"]}, "unpaired_electrons": {"+1": 0, "0": 1, "-1": 0}, "capture_of_a_carrier": {"charge_before": 0, "captures": "hole", "zero_phonon_line_eV": 3.57, "relaxation_energy_eV": 0.81, "mean_phonon_energy_meV": 68, "huang_rhys_factor": 11.8, "classical_barrier_to_nonradiative_capture_eV": 2.37, "emission_peak_if_radiative_eV": 2.76, "emission_width_at_300_K_eV": 0.59}}, "ground_state": {"method": "r²SCAN", "program": "our DFT code", "energy_above_hull_meV_per_atom": 13, "magnetic_order": "none"}, "notes_on_the_results": {"notes": ["Aligned by the mean electrostatic potential, HSE06's valence-band top lies 0.85 eV below r²SCAN's, and its conduction-band bottom 0.54 eV above r²SCAN's, whose gap is 2.76 eV with the supercell's settings. Unless it is said below, a deep level stays put while those edges move, so its depth changes by that edge's shift.", "At the level (+1/0) the electron is localised on a single Ti (one with 6 O neighbours). Its energy is taken from the orbital that it fills, in the distorted cell with that orbital empty, since r²SCAN would spread it out, and moves with the conduction-band bottom from r²SCAN to HSE06. The level (0/−1) isn't settled, since if the localised electron comes out too deep, it comes out too near the conduction band. The crossing (+1/−1) doesn't depend on that, and lies 3.85 eV above the valence-band top.", "At a charge of +1, it has 1 O at 0.98 Å. At a charge of −1, it has 2 Zn at 1.66 Å. At a charge of 0 the defect has the localised electron. 62% of its orbital is on one Ti, with 21% on another Ti nearby. The first Ti's 6 bonds to O, of 1.90 to 2.12 Å, lengthen by between 0.00 and 0.12 Å.", "At a charge of 0 the defect can capture a hole from the valence-band top, which frees 3.57 eV. The atoms then move, by 1.9 amu^½ Å in mass-weighted distance, and give 0.81 eV to phonons, so the emission peaks at 2.76 eV. Of that relaxation, 0.27 eV is the correction for the cell's size, mostly for the ions' polarisation beyond it. The motion and its forces are only those within the cell. By the forces that set off that motion, the phonons' mean energy is 68 meV, and so the Huang–Rhys factor is 12. That makes the band 0.55 eV wide at half its height in the cold, and 0.59 eV at 300 K. The two states' parabolas cross 2.4 eV up, which is the classical barrier to capture without light. Any error in HSE06's gap passes into these energies. Stiff modes rule the phonons' mean energy, so the Huang–Rhys factor is a lower bound. The hole is taken from its band's edge, though by this method it first traps itself in this crystal, by 0.47 eV, which would lower the zero-phonon line by as much. In our tests in GaN, this method's emission peaks were 0.15 to 0.9 eV too low.", "By this method an electron also traps itself in the perfect crystal, by 0.32 eV, so no more than the rest of its depth binds it to the defect.", "These numbers aren't settled, and are only for information. Counted from the valence-band top, the runs put the level (0/−1) at 4.13 eV.", "H₂ is taken as no richer than at 1000 K and 1 bar, and all else is at 0 K. Steam and hydrogen's other gaseous compounds are counted only as solids at 0 K, so in a crystal that hydrogen reduces easily the true formation energy is higher. With the Fermi level less than 1.62 eV above the valence-band top its energy is below zero, so it would form until it had pushed the Fermi level back.", "The charge 0 is stable by only 0.28 eV, which is within this method's error, so it may not be stable at all. Only its likeliest places were calculated, so a lower one may have been missed. Only the nearest neighbours are listed, so longer bonds may be left out. In such a compound of Ti, HSE06's gap may be too wide as well as too narrow, and the levels' depths err with it. The edges' error also passes into the formation energies of charged states, and of those with a shallow or localised carrier."]}, "run_times": {"this_property": ["Our DFT code, r²SCAN single point (28 atoms, 36 k-points): 11 s on 4 vCPUs (AMD EPYC 9R45).", "Our DFT code, HSE06 single point with band energies (28 atoms, 32 k-points, bands at 3 k-points): 2.1 min on 16 vCPUs (AMD EPYC).", "Our DFT code, r²SCAN single point with band energies (28 atoms, 64 k-points, bands at 4 k-points): 30 s on 4 vCPUs (AMD EPYC).", "Our DFT code, r²SCAN DFPT Γ-point phonons, permittivity and Born charges with their ground state (28 atoms, 64 k-points, further k-points of its own for the field's response): 11 min on 4 vCPUs (Intel Xeon Platinum 8259CL).", "pydefect, finite-size charge corrections, 16 runs: 2 to 3 s each on 4 vCPUs, summing to 34 s.", "Its runs, timed or not, include those on the perfect crystal, and any on an element, but not those behind its hull of competing phases."]}}